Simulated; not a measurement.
{"formula": "HoAl", "space_group": "Pbcm", "property": "optical response and colour of a metal", "method": {"name": "r²SCAN", "program": "our DFT code", "known_error": "In our tests on 21 metals, its reflectance near 633 nm missed the measured one by 4 percentage points in the median, but by 19 to 28 in copper, TiN and AuAl₂, and in an earlier test by 38 in VN."}, "notes": ["The spectrum is that of independent particles, without local fields or spin–orbit coupling. The free electrons' damping isn't calculated, but taken as 0.1 eV. The transitions between bands are smeared by 0.1 eV, and their lifetimes, which would smooth peaks and dips, are left out.", "A reflectance is a flat surface's at normal incidence, and the colour is that of its mirror reflection in daylight. They and ε are means over polarisations. The film is free-standing and has that mean ε, and the sunlight is AM1.5G. The sphere is far smaller than the wavelength, and a value for a range is a mean over photon energy.", "The 4f electrons of Ho are held in the core, so every transition from or to them is missing.", "The lowest plasmon is taken as the first energy at which ε₁ rises through zero with an ε₂ under 2, or under 5 if that zero is sharp. The strongest peak of energy loss can lie far higher. Over 8 eV ε₁ often grazes zero, so the plasmon can be many eV wide, and another zero could have counted. Its energy hasn't been tested against measurement.", "The remaining notes are on the crystal's structure and ground state.", "Ho is calculated as trivalent, with its 4f electrons held in the core, so their moment and levels are left out. Its PAW file is pslibrary's, regenerated with an added f projector that was set by agreement with VASP."], "caution": "The crystal's structure or ground state is in some doubt; see the notes after the results.", "values": {"unscreened_plasma_energy_of_free_electrons_eV": 2.35, "least_unscreened_plasma_energy_over_polarisations_eV": 1.66, "polarisation_of_plasmon_and_onset": "along c", "lowest_plasmon_eV": 14.06, "interband_onset_eV": null, "reflectance_percent": {"450 nm": 50, "550 nm": 54, "633 nm": 57, "650 nm": 58}, "permittivity_at_633_nm": {"ε1": -3.4, "ε2": 20}, "interband_ε2": {"0.5 eV": 67, "0.75 eV": 48, "1 eV": 42, "1.25 eV": 31, "1.5 eV": 30, "2 eV": 19, "3 eV": 12, "5 eV": 8.0}, "plasmonic_quality_−ε1/ε2_at_633_nm": 0.17, "colour_CIELAB": {"L*": 79, "a*": 1, "b*": 4, "C*": 4}, "sunlight_absorbed_by_an_opaque_piece_percent": 42, "daylight_through_a_10_nm_film_percent": 25, "width_of_hyperbolic_range_eV": 0.0, "absorption_of_a_small_sphere_in_water_um2_per_um3": {"400 to 700 nm": 17, "700 to 1350 nm": 4.6}, "mean_interband_ε2_from_800_to_2500_nm": 42}, "structure": {"cell": {"a": 5.792, "b": 11.332, "c": 5.574}, "sites": [["Ho", "4d", 0.0983, 0.1671, 0.25], ["Ho", "4d", 0.3373, 0.4846, 0.25], ["Al", "4c", 0.5668, 0.25, 0], ["Al", "4d", 0.1621, 0.9013, 0.25]], "relaxed_in": "r²SCAN", "starting_structure": "a calculated one from the Materials Project"}, "ground_state": {"method": "r²SCAN", "program": "our DFT code", "energy_above_hull_meV_per_atom": 0, "magnetic_order_without_4f_moments": "none"}, "notes_on_the_results": {"notes": ["The free electrons' plasma energy is 2.35 eV (1.7 along a, 2.2 along b and 3.0 along c). The plasmon is given for light polarised along c, where the crystal conducts best. That polarisation's ε₁ first rises through zero at 0.90 eV, but with an ε₂ of 39 that is too damped to count as a plasmon. The lowest zero that is sharp, or has little loss, is the plasmon at 14.06 eV.", "For light polarised along c, the ε₂ of the transitions between bands is already over 1 at 0.3 eV, the lowest energy that is looked at, so no onset is given. A clear window, in which it stays under 1 just above the plasmon, is looked for only where the plasmon lies under 5 eV.", "At 633 nm, depending on the polarisation, it reflects 60% along a, 53% along b and 58% along c, a contrast of 6 points by the unrounded values.", "The absorption of a small sphere of it in water has no strong, clear peak between 0.5 and 5 eV, but rises to 68 μm² per μm³ by 5 eV. The sphere's plasmon needs ε₁ near −3.5 and a small ε₂.", "From 0.99 eV to 1.59 eV, ε₁ is negative for one polarisation and positive for another, and that is the widest of several such stretches. But to count as hyperbolic it has to be larger in size than ε₂ in both, and no such range is 0.05 eV wide. Within that stretch it comes nearest at 1.24 eV, where ε is 8.2 + 30i along a, 0.90 + 33i along b and −8.5 + 31i along c.", "The remaining notes are on the crystal's structure and ground state.", "Learned potentials relaxed some other structures of this formula and put them higher, and DFT didn't calculate them, so one may still be lower."]}, "run_times": {"this_property": ["Our DFT code, r²SCAN single point with independent-particle optics (16 atoms, 180 k-points, 143 empty bands): 16 min on 16 vCPUs (AMD EPYC)."]}}